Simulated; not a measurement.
{"formula": "K2SmMoO4(PO4)", "space_group": "Ibca", "property": "elastic stiffness", "method": {"name": "r²SCAN, from the stresses under strains of about 1% with the atoms relaxed, at 0 K", "program": "our DFT code", "known_error": "In our tests of r²SCAN on semiconductors and insulators without moments, the bulk modulus was typically 6% from the measured one (167 crystals), and the shear modulus 4%, mostly too high (57)."}, "notes": ["The constants are the independent ones, in Voigt's notation, with x along a and y in the plane of a and b.", "The first three moduli are a polycrystal's, as Hill's means of Reuss's and Voigt's bounds, and they give the sound speeds and the Debye temperature. The hydrostatic bulk modulus is a single crystal's, in the limit of zero pressure. The minimum conductivity is Cahill's estimate of what vibrations alone would carry in the same solid fully disordered, at high temperature, and isn't the crystal's.", "An elastically stable crystal can still have unstable vibrations.", "With 4f held in the core, any softening from those electrons' order or their response to a strain is left out. In our tests on 19 such crystals of trivalent lanthanides, eight of them elements, the bulk modulus was typically 4% from the measured one.", "The remaining notes are on the crystal's structure and ground state.", "Sm is calculated as trivalent, with its 4f electrons held in the core, so their moment and levels are left out. Its PAW file is pslibrary's, regenerated with an added f projector that was set by agreement with VASP.", "Sm's empty 4f level may really lie below the conduction band, and narrow the gap.", "The gap in r²SCAN is usually too narrow, unless a real 4f level lies inside it."], "caution": "Some of these results are doubtful; see the notes after them.", "values": {"bulk_modulus_GPa": 56.1, "shear_modulus_GPa": 23.4, "young_modulus_GPa": 61.6, "poisson_ratio": 0.32, "elastically_stable": true, "elastic_constants_GPa": {"C11": 124, "C12": 33.8, "C13": 22.4, "C22": 134, "C23": 26.1, "C33": 92.0, "C44": 16.2, "C55": 8.4, "C66": 25.7}, "density_g_per_cm3": 3.76, "hydrostatic_bulk_modulus_GPa": 55.1, "bulk_modulus_bounds_GPa": [55.1, 57.1], "shear_modulus_bounds_GPa": [18.9, 27.9], "universal_anisotropy_index": 2.4, "bulk_over_shear_modulus": 2.4, "young_moduli_along_x_y_z_GPa": [112, 120, 84.7], "linear_compressibilities_along_x_y_z_per_TPa": [5.36, 4.49, 8.29], "longitudinal_sound_speed_km_per_s": 4.82, "transverse_sound_speed_km_per_s": 2.49, "mean_sound_speed_km_per_s": 2.79, "debye_temperature_K": 327, "minimum_lattice_thermal_conductivity_W_per_m_K": 0.84}, "structure": {"cell": {"a": 7.016, "b": 12.304, "c": 19.767}, "sites": [["K", "16f", 0.0324, 0.0788, 0.1556], ["Sm", "8d", 0.25, 0.325, 0], ["Mo", "8e", 0, 0.25, 0.3328], ["P", "8d", 0.25, 0.0705, 0], ["O", "16f", 0.0541, 0.1363, 0.7829], ["O", "16f", 0.0796, 0.1494, 0.0091], ["O", "16f", 0.2052, 0.2211, 0.3835], ["O", "16f", 0.2284, 0.0036, 0.5618]], "relaxed_in": "r²SCAN", "starting_structure": "a measured one from the Crystallography Open Database"}, "ground_state": {"method": "r²SCAN", "program": "our DFT code", "energy_above_hull_meV_per_atom": 0, "magnetic_order_without_4f_moments": "none"}, "notes_on_the_results": {"notes": ["The crystal is so anisotropic that its polycrystal's shear modulus, and what follows from that, is only a rough guide."]}, "run_times": {"this_property": ["Our DFT code, r²SCAN relaxation in a fixed cell for the elastic constants, 7 runs (52 atoms, 24 k-points): from 22 s (1 step) to 76 s (5 steps) on 16 vCPUs (Intel Xeon), summing to 6.5 min."]}}